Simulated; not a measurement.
{"material": "amorphous Al₂₉Hf₂₈Y₂₂Zr₂₁ oxide", "nominal_atomic_percent": {"Al": 10.56, "Hf": 10.2, "O": 63.57, "Y": 8.01, "Zr": 7.65}, "how_its_cells_were_made": "The learned potential PET-MAD-S 1.6 cooled 6 melts of about 98 atoms (starting temperature 4100 to 4500 K) at 90 to 99 K/ps, with its pressure corrected to DFT's, to 45% of their starting temperature, and then to 300 K in a few ps. VASP, in r²SCAN+rVV10 without spin, then relaxed each glass's atoms and volume at 0 K. Springs kept the hot anions from pairing. So fast a quench leaves more disorder than a real glass has, and the composition may really crystallise or unmix.", "cell": "Number 1 of 6. One cell's values scatter about the glass's.", "atoms_in_the_cell": {"Al": 10, "Hf": 10, "O": 63, "Y": 8, "Zr": 8}, "structure": {"method": "A learned potential's quench, last relaxed in r²SCAN+rVV10 by our DFT code.", "cubic_cell_side_angstrom": 10.543, "positions_angstrom": {"Al": [[1.15, 5.0, 2.74], [4.45, 9.65, 4.6], [4.57, 3.24, 9.37], [4.93, 8.93, 10.47], [7.83, 4.26, 9.09], [6.52, 1.4, 0.31], [9.69, 9.14, 7.33], [8.36, 6.57, 6.61], [8.94, 4.65, 3.98], [4.18, 1.81, 5.12]], "Hf": [[7.93, 9.34, 4.88], [8.78, 1.88, 5.92], [1.3, 9.45, 10.26], [1.81, 2.72, 0.1], [0.62, 7.07, 5.49], [8.49, 8.87, 10.0], [6.37, 4.07, 5.98], [3.02, 7.96, 2.33], [3.26, 5.08, 7.1], [6.0, 6.83, 4.49]], "O": [[6.77, 7.52, 6.36], [8.27, 0.75, 4.22], [2.63, 5.95, 2.18], [6.84, 2.16, 6.51], [3.8, 4.29, 0.09], [0.9, 4.6, 0.93], [2.36, 6.7, 6.31], [3.25, 9.26, 0.6], [9.76, 9.5, 3.62], [7.77, 1.14, 1.65], [4.93, 5.57, 5.75], [1.86, 3.62, 6.55], [5.79, 2.0, 9.33], [10.09, 10.0, 8.92], [10.23, 3.69, 2.99], [1.59, 7.79, 9.1], [9.91, 3.65, 5.6], [4.91, 4.1, 7.82], [0.78, 8.85, 6.59], [2.3, 10.13, 8.59], [8.28, 5.12, 2.21], [4.35, 1.41, 6.79], [7.45, 5.16, 7.56], [2.23, 4.21, 3.89], [8.47, 10.37, 6.73], [1.84, 0.72, 0.52], [10.07, 5.9, 6.84], [5.04, 3.22, 4.54], [1.45, 7.96, 3.87], [5.4, 10.5, 0.69], [1.78, 4.86, 8.67], [7.77, 5.61, 5.07], [7.65, 0.22, 9.64], [0.2, 1.22, 6.09], [10.2, 2.09, 0.72], [6.05, 9.85, 5.4], [7.78, 3.29, 4.48], [3.13, 2.26, 9.25], [5.77, 5.66, 2.84], [2.77, 2.5, 1.89], [2.91, 9.91, 3.06], [8.65, 7.9, 8.25], [8.63, 7.35, 0.79], [4.81, 9.01, 8.6], [4.51, 8.04, 3.85], [9.89, 9.72, 0.87], [6.75, 5.38, 10.1], [9.22, 7.98, 5.74], [6.59, 8.17, 10.21], [10.4, 5.96, 3.79], [3.85, 6.58, 8.41], [3.24, 9.52, 5.88], [9.53, 4.74, 9.52], [4.73, 0.73, 3.78], [1.25, 7.86, 1.14], [2.5, 1.51, 5.03], [8.86, 2.78, 7.93], [0.62, 2.3, 8.87], [7.38, 7.98, 3.43], [5.39, 2.34, 1.55], [0.56, 1.25, 3.36], [4.69, 7.34, 0.95], [7.94, 2.94, 10.35]], "Y": [[10.0, 7.75, 2.42], [2.45, 6.12, 10.32], [2.22, 1.39, 7.43], [4.11, 4.18, 2.41], [6.02, 0.41, 7.66], [6.0, 6.89, 8.38], [1.31, 10.13, 4.67], [6.56, 1.88, 3.33]], "Zr": [[1.0, 2.82, 4.61], [9.34, 1.49, 9.45], [9.58, 0.6, 2.34], [2.88, 8.45, 7.64], [3.67, 0.67, 1.67], [6.75, 6.53, 1.2], [0.11, 4.15, 7.73], [9.4, 4.03, 0.95]]}}, "density": {"method": "The volume that VASP's r²SCAN+rVV10 gave after the learned potential's quench.", "known_error": "It was 4% from the measured density (root mean square) in 45 oxide glasses and dense films.", "g_per_cm3": 6.38}, "thermal_conductivity": {"method": "Calculated by the harmonic theory of Allen and Feldman, in r²SCAN+rVV10 without spin, by our plane-wave PAW DFT code. That relaxed the cell's atoms again at its volume, to 0.003 eV/Å, and found its force constants by perturbation theory, at 500 eV and Γ. They were interpolated to 4×4×4 wavevectors, with the long-ranged forces of the Born charges. A mode's diffusivity sums its couplings to the others by the heat flux, and we gave that sum's delta function a Gaussian's standard deviation of 1.2 meV, which is four spacings of the lower half of the modes. The modes have Bose–Einstein statistics, and the structure is frozen at every temperature. Anharmonicity, the long free paths of sound waves, any electrons' heat and a film's interfaces are left out.", "known_error": "It usually reads low, and it failed its check on films. For about 55 bulk oxide glasses at room temperature, it gave a median 0.8 of the measured value, and 0.65 to 1.1 for eight in ten. About a quarter of those were measured as diffusivities, which we multiplied by our own heat capacities. For 19 oxide and nitride films the median was 0.8 too, but that range was 0.5 to 1.6, and it predicted the changes between one laboratory's films no better than assuming none. In–Zn and In–Ga–Zn oxides read 0.45 to 0.75, and no oxide of Hf or Zr could be checked. Other temperatures are nearly unchecked, and the cold values can be much lower still, as Si₃N₄'s was at 100 K.", "at_300_k_w_per_m_k": 0.944, "along_x_y_and_z_at_300_k_w_per_m_k": [0.965, 0.951, 0.916], "by_temperature_w_per_m_k": {"100 K": 0.425, "150 K": 0.616, "200 K": 0.762, "250 K": 0.868, "300 K": 0.944, "400 K": 1.04, "500 K": 1.09, "600 K": 1.12}}, "dielectric_response": {"method": "Perturbation theory in r²SCAN+rVV10 by our DFT code, on a shifted 2×2×2 mesh, with the ions' part from the harmonic modes at Γ. One soft mode can dominate that part in a cell.", "known_error": "These weren't themselves checked against measurements. In 356 oxide cells both constants were a median 2% above those of a method in VASP, whose static constant erred by about 25% against measured oxides. That one was 1.6 to 1.8 times too high for five of nine films with much La or Zr, and only 0.4 to 0.6 of the four highest measured constants, those of Nb₂O₅, SrTa₂O₆, LaLuO₃ and a bismuth borate.", "electronic_dielectric_constant": 4.1, "static_dielectric_constant": 18.4, "mean_born_charges_e": {"Al": 3.0, "Hf": 4.91, "O": -2.36, "Y": 3.86, "Zr": 4.81}}, "run_times": ["r²SCAN+rVV10 relaxation, perturbation theory with a field and Allen–Feldman sums in our DFT code (99 atoms): 579 s on 16 vCPUs (AMD EPYC)."]}